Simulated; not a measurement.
{"formula": "In8As7P", "space_group": "F-43m", "property": "quasiparticle band gap", "method": {"name": "G₀W₀ from HSE06, without phonons or spin–orbit coupling, but for the values that name the coupling", "program": "dft", "known_error": "In our tests on six crystals whose gaps in r²SCAN are too narrow to start from, G₀W₀ from HSE06 without spin–orbit coupling was 0.1 to 0.5 eV wider than the measured gap."}, "notes": ["Whether the gap is direct is left open, since the calculated cell is nearly 8 copies of a smaller one, whose bands it folds together.", "For the gap with spin–orbit coupling, each band edge is moved as the coupling moves it in r²SCAN.", "The DFT code gives the quasiparticle levels, and our own scripts extrapolate them in plane waves and k-points and interpolate them onto a denser mesh of k-points."], "values": {"band_gap_eV": 0.64, "gap_type": null, "least_direct_gap_eV": null, "numerical_error_eV": 0.06, "quasiparticle_weight_at_valence_top": 0.76, "quasiparticle_weight_at_conduction_bottom": 0.78, "gap_between_the_same_states_in_HSE06_eV": 0.53, "gap_between_the_same_states_with_bare_exchange_eV": 4.8, "band_gap_with_spin_orbit_eV": 0.54}, "structure": {"cell": {"a": 12.114}, "sites": [["In", "16e", 0.1251, 0.1251, 0.1251], ["In", "16e", 0.6228, 0.6228, 0.6228], ["As", "4a", 0, 0, 0], ["As", "24g", 0.5004, 0.25, 0.25], ["P", "4b", 0.5, 0.5, 0.5]], "relaxed_in": "r²SCAN+rVV10", "starting_structure": "an ordered model of a disordered alloy, made by putting other elements into a structure from the Materials Project or the Crystallography Open Database and relaxing it with the learned potential PET-OMat"}, "ground_state": {"method": "r²SCAN+rVV10", "program": "dft", "energy_above_hull_meV_per_atom": 2, "band_gap_eV": 0.23, "magnetic_order": "none"}, "notes_on_the_results": {"notes": ["On 64 k-points, with the screening and the empty bands cut off at 100 eV, G₀W₀'s gap is an unconverged 0.68 eV. Extrapolating the mesh, from 27 and 64 points, changes that by +0.03 eV. Extrapolating the basis, by runs with harder PAW files and cutoffs of up to 260 eV on a coarser mesh, and by a remainder that is fitted to higher cutoffs in small cells, changes it by −0.07 eV. The numerical error is about ±0.06 eV, mostly from the basis.", "With the coupling, r²SCAN's least direct gap is 0.16 eV. Its bands are taken not to be inverted, since the states on the gap's two sides don't exchange their weights on the elements."]}, "run_times": {"this_property": ["G₀W₀@HSE06 quasiparticle energies with their ground state, 5 runs (16 atoms): from 25 s (1 k-point, 1,225 bands, 105 eV screening cutoff) to 5.9 min (1 k-point, 4,369 bands, 260 eV screening cutoff) on 16 vCPUs, summing to 9.7 min.", "G₀W₀@HSE06 quasiparticle energies with their ground state (16 atoms, 1 k-point, 1,116 bands, 100 eV screening cutoff): 31 s on 4 vCPUs (AMD EPYC).", "G₀W₀@HSE06 quasiparticle energies with their ground state (16 atoms, 4×4×4 k-mesh, 1,116 bands, 100 eV screening cutoff): 3.0 min on 60 vCPUs (Intel Xeon).", "r²SCAN+rVV10 single point with band energies, 2 runs (16 atoms, 4×4×4 k-mesh): 16 s (bands at 4 k-points) and 21 s (bands at 3 k-points) on 4 vCPUs (AMD EPYC).", "r²SCAN single point, 2 runs (16 atoms): 9 s (3×3×3 k-mesh) and 18 s (5×5×5 k-mesh) on 4 vCPUs (AMD EPYC).", "r²SCAN single point with band energies (16 atoms, 4×4×4 k-mesh, bands at 32 k-points): 14 s on 16 vCPUs (AMD EPYC).", "r²SCAN single point with band energies, 3 runs (16 atoms, 4×4×4 k-mesh): from 13 s (bands at 2 k-points) to 18 s (bands at 6 k-points) on 4 vCPUs (AMD EPYC), summing to 46 s.", "r²SCAN+SOC single point with band energies, 2 runs (16 atoms, 4×4×4 k-mesh): 24 s (with a search for the band edges over many further k-points) and 24 s (bands at 6 k-points) on 16 vCPUs (AMD EPYC).", "Together these used 6.0 vCPU-hours."]}}